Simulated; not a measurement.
{"formula": "SrAgAs", "space_group": "P-62m", "property": "orbital make-up of the electronic states", "method": {"name": "r²SCAN, with Löwdin's projections of the states", "program": "our DFT code", "known_error": "In our tests on 61 crystals, our DFT code and VASP agreed within 0.05 eV on a centre and 1 point on a share nine times in ten, but another choice of orbitals often changes a share by 10 to 60% of itself, and typically moves a centre by 0.1 eV, or by 0.3 for an early metal's d and 0.7 for a metal's p."}, "notes": ["Our DFT code projects the states on free atoms' orbitals, made orthogonal by Löwdin's method, and our own script averages over energy, so counts and shares are approximate.", "A shell's centre is the mean energy of the middle 80% of its filled states, over all its element's atoms, and its marks are the means around their 10% and 90% points. Its count includes its share of the bonds, so a formally empty shell has one too.", "Energies are from the Fermi level, and states are counted down to −12 eV, or −17 for As 4s and As 4p. A shell may have gaps between its marks, so its centre is a mean and needn't be a level. Weight in a distant band can pull a mark far out, and the centre too.", "Densities of states are of both spins, and are converged to about 5%, except beside narrow peaks and in dips. Those at the Fermi level are averaged over about 0.1 eV, so beside a steep edge they take in its tail.", "The rest of the states lies in shells that aren't named, such as most elements' outer s, or in no orbital, as between the atoms. Most metals' empty p shells aren't projected on, so their neighbours' counts and shares take in part of that weight.", "The empty d shell of Sr is projected on for the shares, and not for the counts.", "The d shell of Sr is wide enough to take in part of the neighbours' states, so its weight at the Fermi level can be too high."], "caution": "The crystal's structure or ground state is in some doubt; see the notes after the results.", "values": {"filled_shells": {"Ag 4d": {"electrons_per_atom": 9.9, "centre_eV": -4.74, "lower_mark_eV": -5.3, "upper_mark_eV": -3.8}, "As 4s": {"electrons_per_atom": 1.8, "centre_eV": -10.62, "lower_mark_eV": -11.0, "upper_mark_eV": -7.8}, "As 4p": {"electrons_per_atom": 4.6, "centre_eV": -2.31, "lower_mark_eV": -4.9, "upper_mark_eV": -1.0}}, "states_at_the_fermi_level_per_eV_per_atom": 0.005, "mean_states_per_eV_per_atom_in_ranges_from_the_fermi_level": {"−1.5 to 0 eV": 0.36, "−0.3 to 0 eV": 0.012, "0 to 0.3 eV": 0.006, "0 to 1.5 eV": 0.14}, "shares_at_the_fermi_level_percent": {"As 4p": 58, "Sr 4d": 12, "Ag 4d": 11, "As 4s": 6, "the rest": 13}, "states_at_the_fermi_level_per_eV_per_atom_of_its_element": {"Sr 4d": 0.002, "Ag 4d": 0.002, "As 4s": 0.001, "As 4p": 0.008}}, "structure": {"cell": {"a": 7.446, "c": 4.469}, "sites": [["Sr", "3f", 0.4148, 0, 0], ["Ag", "3g", 0.755, 0, 0.5], ["As", "1a", 0, 0, 0], ["As", "2d", "1/3", "2/3", 0.5]], "relaxed_in": "r²SCAN", "starting_structure": "a calculated one from the Open Quantum Materials Database"}, "ground_state": {"method": "r²SCAN", "program": "our DFT code", "energy_above_hull_meV_per_atom": 48, "magnetic_order": "none"}, "notes_on_the_results": {"notes": ["Within 1.5 eV of the Fermi level the density of states, per eV and atom and averaged over about 0.1 eV, is highest (0.96) at the lower end of that range. Within 1.5 eV of the Fermi level it is lowest (0.004) at +0.05 eV.", "The remaining notes are on the crystal's structure and ground state.", "The crystal lies 48 meV per atom above another structure of this formula, a measured one (COD 7209311) in space group P6_3/mmc.", "The ground state's bands, in r²SCAN, touch or overlap only slightly, and that functional can close a real gap."]}, "run_times": {"this_property": ["Our DFT code, r²SCAN single point with density of states, 2 runs (9 atoms, 175 k-points, 1,500-point k-mesh for the density of states): 88 to 93 s each on 4 vCPUs (AMD EPYC).", "Of these, the runs added for the analysis of the shells (methods run: r²SCAN) used 5.9 vCPU-minutes.", "Of these, the runs added for the analysis of the Fermi level (methods run: r²SCAN) used 6.2 vCPU-minutes.", "A calculation may also rest on runs that weren't added for it."]}}